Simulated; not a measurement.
{"formula": "Ta2VCr3", "space_group": "R-3m", "property": "a calculation that gave no result", "of": {"calculation": "a search for hops corrected by DFT", "settings": {"ion": "Cr", "by": "interstitial", "directions": 3}}, "method": {"name": "a search for hops corrected by DFT, for the crystal as relaxed in r²SCAN", "program": "UPET 0.3.1, and the DFT code"}, "notes": ["The remaining notes are on the crystal's structure and ground state.", "r²SCAN puts the magnetic metals Cr, Fe and Co too low in energy beside many of their compounds, so one that has been made can seem unstable, most of all where that element is among its competing phases."], "structure": {"cell": {"a": 4.89, "c": 12.13}, "sites": [["Ta", "6c", 0, 0, 0.376], ["V", "3a", 0, 0, 0], ["Cr", "9d", 0.5, 0, 0.5]], "relaxed_in": "r²SCAN", "starting_structure": "a calculated one from the Alexandria database"}, "ground_state": {"method": "r²SCAN", "program": "dft", "energy_above_hull_meV_per_atom": 21, "magnetic_order": "none"}, "notes_on_the_results": {"notes": ["No barrier is given for interstitial Cr in all three directions, since DFT didn't settle the saddle in 10 steps from the learned potential's structure. The search ran in the learned potential PET-MAD, in a supercell of 48 atoms that repeats every 9.8 Å, with the crystal's lattice held. The interstitial is neutral, since the crystal is a metal. As the potential relaxes it in this supercell, without DFT, the interstitial can rest in several forms. Form A is at (0.67, 0.33, 0.08), with 3 Cr at 2.11 Å and 1 Ta at 2.15 Å. Form B, which is 0.33 eV higher, is a pair of Cr atoms 1.89 Å apart that share one Cr site. Form C, which is 0.45 eV higher, is at (0.11, 0.56, 0.13), with 2 Cr at 2.10 Å and 2 Ta at 2.14 to 2.40 Å. Form D, which is 0.49 eV higher, is a pair of Cr atoms 1.89 Å apart that share one Cr site. Energies are counted from the interstitial's lowest form, and the potential's values, in the same supercell, are in brackets. Those values, all of the potential's other figures below and the lengths of the hops come from structures that the potential relaxed and DFT didn't. The interstitial's hop calculated in r²SCAN is one from form A to form A, of 3.38 Å along ⟨2 −2 1⟩, with its saddle at 1.24 eV (1.33). DFT's steps broke off before they had settled the saddle at 1.24 eV, so that energy is only the last step's, and is no result. The potential's own energies, on structures that it relaxed and DFT didn't, give 1.33 eV in this supercell. Taken as they stand, DFT's give a path in all three directions at 1.24 eV. That figure comes from a run that broke down, so it is no result. The path also needs 1 other kind of hop, with a lower saddle, which only the potential calculated. In the supercell the potential has 0.49 eV for the saddle that limits its own easiest path, and on the same structures, with no atom moved, a second potential, PET-OMat, has 0.50 eV."]}, "run_times": {"this_calculation": ["The learned potential PET-MAD, relaxations and nudged elastic bands for an interstitial's hops, then single points of the smaller cell in PET-OMat (49 atoms, at least 17 paths, minima and saddles relaxed again with 289 atoms): 2.1 h on 16 vCPUs (Intel Xeon).", "The learned potential PET-MAD, finite-difference Hessian to precondition DFT's steps, 2 runs (49 atoms): 50 to 53 s each on 4 vCPUs (AMD EPYC).", "r²SCAN single point, 13 runs (49 atoms, 108 k-points): 42 s to 5.3 min each on 16 vCPUs (Intel Xeon), summing to 34 min.", "Together these used 43 vCPU-hours."]}}